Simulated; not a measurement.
{"formula": "Ca2MnWO6", "space_group": "R3", "property": "band gap", "method": {"name": "HSE06, without phonons or spin–orbit coupling, but for the values that name the coupling", "program": "dft", "known_error": "In our tests on 44 magnetic insulators of 3d metals, HSE06 missed the measured gap, mostly an edge of absorption, by 0.7 eV on average, and was usually too wide."}, "notes": ["Whether the gap is direct is judged in the zone of the magnetic cell, which is twice as large as the crystal's primitive cell and folds its bands.", "Excitations within a partly filled d shell can absorb light far below this gap.", "That is with the moments along c, and is only an estimate, since a magnet's band edges may be other states in the two methods.", "The remaining notes are on the crystal's structure and ground state.", "r²SCAN+U can choose the wrong magnetic order, or give one to a crystal that really has none."], "caution": "The crystal's structure or ground state is in some doubt; see the notes after the results.", "values": {"band_gap_eV": 3.29, "gap_type": "indirect", "least_direct_gap_eV": 3.34, "band_gap_with_spin_orbit_eV": 3.17, "sizes_of_the_largest_moments_within_atomic_spheres_μB": {"Mn": 4.15}}, "measured": ["Measured on Ca2MnWO6 (P21/c): ordered moment 4.91 μB (for Mn, 1.9 K, neutron powder diffraction)."], "structure": {"cell": {"a": 5.558, "c": 13.85}, "sites": [["Ca", "3a", 0, 0, 0], ["Ca", "3a", 0, 0, 0.4999], ["Mn", "3a", 0, 0, 0.2327], ["W", "3a", 0, 0, 0.7256], ["O", "9b", 0.0129, 0.418, 0.4625], ["O", "9b", 0.0888, 0.7211, 0.3035]], "relaxed_in": "r²SCAN+U (U = 1.7 eV on Mn and 3 eV on W)", "starting_structure": "a calculated one from the Materials Project"}, "ground_state": {"method": "r²SCAN+U", "program": "dft", "energy_above_hull_meV_per_atom": 25, "band_gap_eV": 2.46, "band_gap_with_spin_orbit_eV": 2.34, "magnetic_order": "antiferromagnetic"}, "notes_on_the_results": {"notes": ["The gap with spin–orbit coupling is HSE06's, less the 0.12 eV that the coupling takes from the gap in r²SCAN+U on this structure.", "The remaining notes are on the crystal's structure and ground state.", "The crystal lies 25 meV per atom above another structure of this formula, one from the Materials Project in space group P2_1/c."]}, "run_times": {"this_property": ["HSE06 single point with band energies (20 atoms, 32 k-points, bands at 2 k-points, spin-polarised): 82 s on 16 vCPUs (AMD EPYC)."]}}